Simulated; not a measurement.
{"formula": "CrRuP", "space_group": "Pnma", "property": "effective masses", "method": {"name": "r²SCAN without spin–orbit coupling or phonons, as the bare bands' conductivity masses, averaged over each edge's carriers at 300 K", "program": "The DFT code and BoltzTraP2 26.3.1", "known_error": "We have no test on magnets, whose masses depend strongly on the functional."}, "notes": ["A carrier's mass is the harmonic mean over directions.", "The distance to the next band is the least at one k-point, among the states within 0.1 eV of the edge.", "The moments are held in their order, which a real crystal may have lost at 300 K. Another order, even of nearly the same energy, can halve or double a heavy mass.", "Coordinates of k are in the reciprocal axes of the conventional cell.", "The remaining notes are on the crystal's structure and ground state.", "r²SCAN can choose the wrong magnetic order, or give one to a crystal that really has none."], "caution": "Some of these results are doubtful; see the notes after them.", "structure": {"cell": {"a": 6.165, "b": 3.771, "c": 6.89}, "sites": [["Cr", "4c", 0.0265, 0.25, 0.1734], ["Ru", "4c", 0.1484, 0.25, 0.5644], ["P", "4c", 0.2725, 0.25, 0.8775]], "relaxed_in": "r²SCAN", "starting_structure": "a calculated one, made by putting other elements into a structure from the Materials Project or the Crystallography Open Database and relaxing it with the learned potential PET-OMat"}, "values": {"electron_mass_mₑ": 1.5, "electron_masses_by_direction_mₑ": {"along a": 1.1, "along c": 1.7, "along b": 2.2}, "electron_density_of_states_mass_mₑ": 2.4, "effective_density_of_conduction_states_at_300_K_per_cm3": 9.4e+19, "conduction_bottom_at": "near k = (0, 0.23, 0)", "distance_to_the_next_conduction_band_of_its_spin_eV": 0.29, "hole_mass_mₑ": 0.91, "hole_masses_by_direction_mₑ": {"along a": 0.5, "along b": 1.1, "along c": 2.8}, "hole_density_of_states_mass_mₑ": 1.0, "effective_density_of_valence_states_at_300_K_per_cm3": 2.7e+19, "valence_top_at": "Γ", "distance_to_the_next_valence_band_of_its_spin_eV": 0.29}, "ground_state": {"method": "r²SCAN", "program": "dft", "energy_above_hull_meV_per_atom": 0, "magnetic_order": "antiferromagnetic"}, "notes_on_the_results": {"notes": ["The gap of these bands, 0.12 eV, is well under HSE06's, 0.31, but HSE06 can overstate the gaps of such compounds, so either may be the nearer.", "The real crystal may be a metal, without these band edges.", "The remaining notes are on the crystal's structure and ground state.", "Calculated moments can open a gap as narrow as this crystal's in one that is really a metal, as r²SCAN's do in TaSe₂, though a real gap may also be wider."]}, "run_times": {"this_property": ["r²SCAN single point with band energies, 6 runs (12 atoms, 224 k-points, spin-polarised): from 14 s (bands at 47 k-points) to 47 s (bands at 320 k-points) on 16 vCPUs (AMD EPYC), summing to 3.1 min.", "r²SCAN single point with band energies (12 atoms, 224 k-points, bands at 1 k-point, spin-polarised): 33 s on 4 vCPUs (Intel Xeon).", "BoltzTraP2, band interpolation and Boltzmann transport (12 atoms, 8 bands, 625 irreducible k-points): 30 s on 4 vCPUs (AMD EPYC).", "Together these used 54 vCPU-minutes."]}}